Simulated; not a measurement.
{"formula": "BaSr(CN2)Br2", "space_group": "Cm", "property": "electric field gradients and quadrupole couplings", "method": {"name": "r²SCAN", "program": "dft", "known_error": "In our tests on 74 crystals, 83 quadrupole couplings of various elements lay typically 10% from the measured ones, and within 25% four times in five, though small ones can be far off."}, "notes": ["The gradients are for atoms at rest. Vzz is the tensor's principal value of largest size. A coupling is the size of eQVzz/h, for the isotope's tabulated quadrupole moment Q (Stone, IAEA, INDC(NDS)-0833, 2021). A site's number counts its element's sites in the structure's order.", "The remaining notes are on the crystal's structure and ground state.", "The gap in r²SCAN is typically 20 to 30% too narrow, by our tests."], "caution": "Some of these results are doubtful; see the notes after them.", "values": {"sites": {"Ba": {"Vzz_1e21_V_per_m2": 3.38, "asymmetry": 0.89, "isotope": "137Ba", "quadrupole_coupling_size_MHz": 19.3, "highest_NQR_line_MHz": 10.8}, "Sr": {"Vzz_1e21_V_per_m2": 3.41, "asymmetry": 0.29, "isotope": "87Sr", "quadrupole_coupling_size_MHz": 25.2, "highest_NQR_line_MHz": 4.17}, "C": {"Vzz_1e21_V_per_m2": -4.13, "asymmetry": 0.04}, "N1": {"Vzz_1e21_V_per_m2": 1.48, "asymmetry": 0.12, "isotope": "14N", "quadrupole_coupling_size_MHz": 0.734, "highest_NQR_line_MHz": 0.572}, "N2": {"Vzz_1e21_V_per_m2": 1.16, "asymmetry": 0.4, "isotope": "14N", "quadrupole_coupling_size_MHz": 0.575, "highest_NQR_line_MHz": 0.489}, "Br1": {"Vzz_1e21_V_per_m2": 2.57, "asymmetry": 0.3, "Vzz_axis": "along a", "isotope": "79Br", "quadrupole_coupling_size_MHz": 19.2, "highest_NQR_line_MHz": 9.75}, "Br2": {"Vzz_1e21_V_per_m2": 1.92, "asymmetry": 0.45, "Vzz_axis": "along c (towards a neighbouring Sr)", "isotope": "79Br", "quadrupole_coupling_size_MHz": 14.3, "highest_NQR_line_MHz": 7.42}}}, "structure": {"cell": {"a": 10.132, "b": 4.509, "c": 7.705, "beta": 96.75}, "sites": [["Ba", "2a", 0, 0, 0], ["Sr", "2a", 0.358, 0, 0.5714], ["C", "2a", 0.675, 0, 0.773], ["N", "2a", 0.5624, 0, 0.8185], ["N", "2a", 0.7875, 0, 0.7274], ["Br", "2a", 0.0473, 0, 0.4477], ["Br", "2a", 0.3108, 0, 0.1495]], "relaxed_in": "r²SCAN", "starting_structure": "a calculated one from the Open Quantum Materials Database"}, "ground_state": {"method": "r²SCAN", "program": "dft", "energy_above_hull_meV_per_atom": 16, "magnetic_order": "none"}, "notes_on_the_results": {"notes": ["By Löwdin's projections, Br1's p orbital along the axis of Vzz holds 1.81 electrons, and the two across it 1.83 each on average; Br2's p orbital along the axis of Vzz holds 1.81 electrons, and the two across it 1.81 each on average. These counts move charge from anions to cations, so they compare only between sites with like neighbours, and to about 0.03 electron. In our tests an imbalance of under 0.2 electron followed the gradient poorly.", "Where the asymmetry is near 1, Vzz's sign and axis say little."]}, "run_times": {"this_property": ["r²SCAN single point with electric field gradients (7 atoms, 240 k-points): 27 s on 4 vCPUs (Intel Xeon).", "r²SCAN single point (7 atoms, 240 k-points): 31 s on 4 vCPUs (Intel Xeon).", "Together these used 3.9 vCPU-minutes."]}}